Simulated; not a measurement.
{"formula": "Rb2PuO2Cl4", "space_group": "C2/m", "property": "infrared spectrum", "method": {"name": "r²SCAN+rVV10, from the harmonic vibrations at Γ and the Born charges, with those charges from Berry phases, and with the electronic permittivity in HSE06", "program": "dft", "known_error": "In our tests of r²SCAN on 200 measured infrared and Raman lines of 41 crystals, half of the frequencies were within 1.6% and nine in ten within 7%, soft ones worst, but no intensity was compared with a measurement; none of those tests was on a magnet."}, "notes": ["In our tests HSE06's electronic permittivity was 5% below the measured one in MnO, and 7 to 25% below PBEsol+U's in four oxides.", "By symmetry, the optical modes are 7Ag + 5Bg, seen in Raman spectra alone; and 5Au + 7Bu, seen in infrared spectra alone.", "Only a few kinds of bond are examined in naming a mode's motion, so it may also stretch others.", "The lines are at their harmonic, transverse frequencies. Stability away from Γ wasn't calculated. Intensities are areas, averaged over directions and for a mole of the formula as it's written. A relative one has the largest as 100, and is null where symmetry forbids the line. Brackets give the direction of the field that is absorbed. Only the main shares of the kinetic energy are given.", "The values leave out spin–orbit coupling.", "The remaining notes are on the crystal's structure and ground state.", "A partly filled 5f shell has several states in r²SCAN, and a calculation can end in one that is up to 0.1 eV per atom above the lowest, with another gap and another ranking of the magnetic orders.", "r²SCAN puts the filled 5f levels of plutonium too high and the empty ones too low, so the real gap may be much wider than r²SCAN's, as it was by 1.5 to 2 eV in our tests of three dioxides.", "r²SCAN+rVV10 can choose the wrong magnetic order, or give one to a crystal that really has none."], "caution": "The crystal's structure or ground state is in some doubt; see the notes after the results.", "values": {"infrared_active_lines": 12, "strongest_line_cm-1": 947, "its_intensity_km_per_mol": 532, "total_intensity_km_per_mol": 1270, "highest_polar_longitudinal_frequency_cm-1": 971, "lines": [{"frequency_cm-1": 51, "symmetry": "Bg", "relative_intensity": null, "raman_active": true, "kinetic_energy": "Rb 64%, Cl 24%"}, {"frequency_cm-1": 64, "symmetry": "Ag", "relative_intensity": null, "raman_active": true, "kinetic_energy": "Rb 90%"}, {"frequency_cm-1": 66, "symmetry": "Bu (⊥ b)", "relative_intensity": 6, "raman_active": false, "kinetic_energy": "Rb 64%, Pu 31%"}, {"frequency_cm-1": 66, "symmetry": "Ag", "relative_intensity": null, "raman_active": true, "kinetic_energy": "Rb 84%"}, {"frequency_cm-1": 67, "symmetry": "Au (∥ b)", "relative_intensity": 6, "raman_active": false, "kinetic_energy": "Rb 63%, Pu 24%"}, {"frequency_cm-1": 75, "symmetry": "Bu (⊥ b)", "relative_intensity": 3, "raman_active": false, "kinetic_energy": "Rb 54%, Pu 30%"}, {"frequency_cm-1": 80, "symmetry": "Bg", "relative_intensity": null, "raman_active": true, "kinetic_energy": "Cl 92%"}, {"frequency_cm-1": 96, "symmetry": "Bg", "relative_intensity": null, "raman_active": true, "kinetic_energy": "Cl 50%, Rb 33%, O 18%"}, {"frequency_cm-1": 113, "symmetry": "Ag", "relative_intensity": null, "raman_active": true, "kinetic_energy": "Cl 56%, O 25%, Rb 20%"}, {"frequency_cm-1": 118, "symmetry": "Au (∥ b)", "relative_intensity": 10, "raman_active": false, "kinetic_energy": "Cl 88%"}, {"frequency_cm-1": 119, "symmetry": "Bu (⊥ b)", "relative_intensity": 9, "raman_active": false, "kinetic_energy": "Cl 76%"}, {"frequency_cm-1": 121, "symmetry": "Bu (⊥ b)", "relative_intensity": 12, "raman_active": false, "kinetic_energy": "Cl 81%"}, {"frequency_cm-1": 125, "symmetry": "Au (∥ b)", "relative_intensity": 0, "raman_active": false, "kinetic_energy": "Cl 97%"}, {"frequency_cm-1": 137, "symmetry": "Ag", "relative_intensity": null, "raman_active": true, "kinetic_energy": "Cl 93%"}, {"frequency_cm-1": 151, "symmetry": "Bg", "relative_intensity": null, "raman_active": true, "kinetic_energy": "O 64%, Cl 35%", "motion": "turns PuO₂ groups"}, {"frequency_cm-1": 203, "symmetry": "Ag", "relative_intensity": null, "raman_active": true, "kinetic_energy": "O 70%, Cl 30%", "motion": "turns PuO₂ groups"}, {"frequency_cm-1": 222, "symmetry": "Bg", "relative_intensity": null, "raman_active": true, "kinetic_energy": "Cl 99%", "motion": "stretches Pu–Cl"}, {"frequency_cm-1": 236, "symmetry": "Au (∥ b)", "relative_intensity": 40, "raman_active": false, "kinetic_energy": "Cl 82%", "motion": "stretches Pu–Cl"}, {"frequency_cm-1": 245, "symmetry": "Bu (⊥ b)", "relative_intensity": 34, "raman_active": false, "kinetic_energy": "Cl 83%", "motion": "stretches Pu–Cl"}, {"frequency_cm-1": 258, "symmetry": "Ag", "relative_intensity": null, "raman_active": true, "kinetic_energy": "Cl 100%", "motion": "stretches Pu–Cl"}, {"frequency_cm-1": 300, "symmetry": "Bu (⊥ b)", "relative_intensity": 9, "raman_active": false, "kinetic_energy": "O 87%", "motion": "bends PuO₂ groups"}, {"frequency_cm-1": 304, "symmetry": "Au (∥ b)", "relative_intensity": 11, "raman_active": false, "kinetic_energy": "O 85%, Pu 15%", "motion": "bends PuO₂ groups"}, {"frequency_cm-1": 834, "symmetry": "Ag", "relative_intensity": null, "raman_active": true, "kinetic_energy": "O 100%", "motion": "stretches Pu–O symmetrically"}, {"frequency_cm-1": 947, "symmetry": "Bu (⊥ b)", "relative_intensity": 100, "raman_active": false, "kinetic_energy": "O 88%", "motion": "stretches Pu–O antisymmetrically"}]}, "structure": {"cell": {"a": 11.221, "b": 7.511, "c": 5.533, "beta": 98.17}, "sites": [["Rb", "4i", 0.3407, 0, 0.695], ["Pu", "2a", 0, 0, 0], ["O", "4i", 0.1174, 0, 0.2428], ["Cl", "8j", 0.1079, 0.2582, 0.7826]], "relaxed_in": "r²SCAN+rVV10", "starting_structure": "a measured one from the Crystallography Open Database"}, "ground_state": {"method": "r²SCAN+rVV10", "program": "dft", "energy_above_hull_meV_per_atom": 0, "magnetic_order": "antiferromagnetic"}, "notes_on_the_results": {"notes": ["The Born charges, as means over directions and each element's atoms, are 1.29 for Rb, 3.58 for Pu, −0.94 for O and −1.07 for Cl. A line's dipole needn't follow from the mean Born charges, since their principal values run from −1.98 to −0.41 for O and from −1.85 to −0.58 for Cl.", "The remaining notes are on the crystal's structure and ground state.", "The ground state's moments on plutonium are the spins alone, without the orbital moments that spin–orbit coupling brings. The real moments on plutonium, and their order, may be quite different, or they may vanish."]}, "run_times": {"this_property": ["r²SCAN+rVV10 finite-difference Γ-point phonons with their ground state (18 atoms, 48 k-points, spin-polarised): 2.5 h on 16 vCPUs (AMD EPYC).", "r²SCAN+rVV10 single point with Berry-phase polarisation, 17 runs (18 atoms, 5×5×5 k-mesh, spin-polarised): 3.3 to 7.9 min each on 16 vCPUs (AMD EPYC), summing to 94 min.", "HSE06 single point (18 atoms, 18 k-points, spin-polarised): 6.8 min on 16 vCPUs (AMD EPYC).", "HSE06 DFPT permittivity and Born charges with their ground state (18 atoms, 18 k-points, spin-polarised): 19 min on 32 vCPUs (AMD EPYC).", "Together these used 77 vCPU-hours."]}}